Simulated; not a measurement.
{"formula": "TiCo4Pt", "space_group": "F-43m", "property": "Bader charges", "method": {"name": "r²SCAN, with Bader's analysis of the density", "program": "our DFT code", "known_error": "In our tests on over 100 crystals, our DFT code's and VASP's mean charges of an element differed by 0.01 e in the median, and by about 0.3 e at most, in perchlorates, where our DFT code's match a calculation with all the electrons."}, "notes": ["A Bader charge is not an oxidation state: in a salt it's usually smaller, and in an alloy it also counts how the atoms share the space.", "Our own script averages the atoms' charges, and gives any maximum of the density on a bond between two like atoms of a non-metal or metalloid to those atoms.", "Electrons between the atoms, as in an electride, count as an atom's unless the density has a maximum there.", "The values leave out spin–orbit coupling.", "The remaining notes are on the crystal's structure and ground state.", "r²SCAN puts the magnetic metals Cr, Fe and Co too low in energy beside many of their compounds, so one that has been made can seem unstable, most of all where that element is among its competing phases.", "r²SCAN can give a metal moments that are too large, or that the real one lacks, and can choose the wrong order."], "values": {"mean_charges_e": {"Ti": 1.49, "Co": -0.1, "Pt": -1.08}, "mean_basin_volumes_Å3": {"Ti": 9.6, "Co": 11.3, "Pt": 19.4}}, "structure": {"cell": {"a": 6.666}, "sites": [["Ti", "4a", 0, 0, 0], ["Co", "16e", 0.6254, 0.6254, 0.6254], ["Pt", "4c", 0.25, 0.25, 0.25]], "relaxed_in": "r²SCAN", "starting_structure": "a calculated one from the Alexandria database"}, "ground_state": {"method": "r²SCAN", "program": "our DFT code", "energy_above_hull_meV_per_atom": 53, "magnetic_order": "ferrimagnetic"}, "run_times": {"this_property": ["Our DFT code, r²SCAN single point with Bader charges (6 atoms, 11×11×11 k-mesh, spin-polarised): 48 s on 4 vCPUs (AMD EPYC)."]}}